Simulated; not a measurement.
{"formula": "RbNaY2Cl8", "space_group": "P2/m", "property": "refractive index and optical absorption", "method": {"name": "r²SCAN+rVV10 by independent particles, moved to HSE06's gap, without excitons, local fields, phonons or spin–orbit coupling", "program": "dft", "known_error": "In our tests on 54 crystals with direct gaps over 1.2 eV, it missed the refractive index measured below the gap by 3% on average, while Abbe numbers were about a quarter too high, and absorption near the edge was often only half the measured."}, "notes": ["The onsets rest on HSE06's gap, which is too narrow in such halides, and leave out excitons, which lower a real edge and so take back part of that error. In our tests on five, that gap lay from 1.5 eV under the measured edge of absorption to 0.3 above it.", "The remaining notes are on the crystal's structure and ground state.", "The gap of a halide in r²SCAN+rVV10 is typically 25 to 35% too narrow, by our tests."], "caution": "Some of these results are doubtful; see the notes after them.", "values": {"refractive_index_at_long_wavelengths": 1.67, "electronic_permittivity": 2.78, "refractive_index_at_589_nm": 1.69, "refractive_index_at_589_nm_by_polarisation": {"at 34° from a": 1.65, "along b": 1.7, "at 37° from c": 1.73}, "birefringence_at_long_wavelengths": 0.069, "birefringence_at_589_nm": 0.076, "abbe_number": 40, "onset_of_direct_absorption_at_1_per_μm_eV": 6.31, "onset_above_band_gap_eV": 0.77, "onset_of_direct_absorption_at_10_per_μm_eV": 6.44, "direct_absorption_at_589_nm_per_μm": 0, "efficiency_of_an_ideal_solar_cell_0.5_μm_thick_by_direct_absorption_percent": 0.0}, "structure": {"cell": {"a": 6.4, "b": 8.241, "c": 6.761, "beta": 92.87}, "sites": [["Rb", "1a", 0, 0, 0], ["Na", "1b", 0, 0.5, 0], ["Y", "2l", 0.5, 0.257, 0.5], ["Cl", "2m", 0.2741, 0, 0.6179], ["Cl", "2n", 0.2671, 0.5, 0.6412], ["Cl", "4o", 0.2743, 0.2778, 0.175]], "relaxed_in": "r²SCAN+rVV10", "starting_structure": "a calculated one from the Alexandria database"}, "ground_state": {"method": "r²SCAN+rVV10", "program": "dft", "energy_above_hull_meV_per_atom": 80, "magnetic_order": "none"}, "notes_on_the_results": {"notes": ["Every transition is moved up by 0.92 eV, which makes the least direct gap 5.56 eV, as in HSE06. The band gap in HSE06 is 5.54 eV, and without phonons nothing is absorbed between the two.", "The transition across r²SCAN+rVV10's least direct gap, at Γ, is weak: its Kane energy 2|p|²/m is 0.05 eV, as a mean over polarisations. The first transition at that point whose mean Kane energy is 1 eV or more lies 0.96 eV higher.", "Direct absorption that is under 1 per μm, but can still matter in a thick piece, begins at the least direct gap of 5.56 eV.", "Some polarisation reaches 1 per μm at 5.61 eV, but from 5.78 to 6.19 eV none does, and only at 6.34 eV do they all. The first polarisation lies along b and the last along b, 0° apart. In between, the strongest absorption falls back to 0.60 per μm, at 6.12 eV.", "Up to 13 eV, the mean ε₂, smoothed by 0.1 eV, has peaks of 3.6 at 7.0 eV and 3.9 at 9.6 eV.", "A weaker band lies below the main absorption, and the onset at 1 per μm may be either's."]}, "run_times": {"this_property": ["HSE06 single point with band energies (12 atoms, 16 k-points, bands at 6 k-points): 13 s on 16 vCPUs (Intel Xeon).", "r²SCAN+rVV10 single point with independent-particle optics (12 atoms, 48 k-points, 24-point k-mesh for the optics, 121 bands, k·p interpolation between the k-points): 83 s on 4 vCPUs (Intel Xeon).", "r²SCAN+rVV10 single point with independent-particle optics (12 atoms, 48 k-points, 1 k-point for the optics, 45 empty bands): 33 s on 4 vCPUs (Intel Xeon).", "Together these used 11 vCPU-minutes."]}}